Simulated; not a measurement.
{"formula": "Cu4Au3Al", "space_group": "Immm", "property": "optical response and colour of a metal", "method": {"name": "r²SCAN", "program": "dft", "known_error": "In our tests on 21 metals, its reflectance near 633 nm missed the measured one by 4 percentage points in the median, but by 19 to 28 in copper, TiN and AuAl₂, and in an earlier test by 38 in VN."}, "notes": ["The spectrum is that of independent particles, without local fields or spin–orbit coupling. The free electrons' damping isn't calculated, but taken as 0.1 eV. The transitions between bands are smeared by 0.1 eV, and their lifetimes, which would smooth peaks and dips, are left out.", "A reflectance is a flat surface's at normal incidence, and the colour is that of its mirror reflection in daylight. They and ε are means over polarisations. The film is free-standing and has that mean ε, and the sunlight is AM1.5G. The sphere is far smaller than the wavelength, and a value for a range is a mean over photon energy.", "r²SCAN puts the filled d bands of Cu and Au too high, so any transitions from them begin too low, in a true metal by some tenths of an eV.", "The lowest plasmon is taken as the first energy at which ε₁ rises through zero with an ε₂ under 2, or under 5 if that zero is sharp."], "structure": {"cell": {"a": 3.633, "b": 3.97, "c": 15.635}, "sites": [["Cu", "4i", 0, 0, 0.246], ["Cu", "4j", 0.5, 0, 0.1331], ["Au", "2a", 0, 0, 0], ["Au", "4j", 0.5, 0, 0.3684], ["Al", "2c", 0.5, 0.5, 0]], "relaxed_in": "r²SCAN", "starting_structure": "a calculated one from the Alexandria database"}, "values": {"unscreened_plasma_energy_of_free_electrons_eV": 6.54, "least_unscreened_plasma_energy_over_polarisations_eV": 5.6, "polarisation_of_plasmon_and_onset": "along a", "lowest_plasmon_eV": null, "interband_onset_eV": null, "reflectance_percent": {"450 nm": 49, "550 nm": 64, "633 nm": 79, "650 nm": 82}, "permittivity_at_633_nm": {"ε1": -13, "ε2": 6.6}, "interband_ε2": {"0.5 eV": 141, "0.75 eV": 87, "1 eV": 44, "1.25 eV": 19, "1.5 eV": 9.9, "2 eV": 6.2, "3 eV": 9.4, "5 eV": 5.2}, "plasmonic_quality_−ε1/ε2_at_633_nm": 2.0, "colour_CIELAB": {"L*": 84, "a*": 7, "b*": 15, "C*": 16}, "sunlight_absorbed_by_an_opaque_piece_percent": 23, "daylight_through_a_10_nm_film_percent": 44, "width_of_hyperbolic_range_eV": 0.0, "absorption_of_a_small_sphere_in_water_um2_per_um3": {"400 to 700 nm": 25, "700 to 1350 nm": 1.5}, "mean_interband_ε2_from_800_to_2500_nm": 55}, "ground_state": {"method": "r²SCAN", "program": "dft", "energy_above_hull_meV_per_atom": 14, "magnetic_order": "none"}, "notes_on_the_results": {"notes": ["The free electrons' plasma energy is 6.54 eV (7.2 along a, 6.7 along b and 5.6 along c). The plasmon is given for light polarised along a, where the crystal conducts best. That polarisation's ε₁ first rises through zero at 8.45 eV, but with an ε₂ of 2.8 that is too damped to count as a plasmon. With such a loss a zero counts only if its width is under a fifth of its energy, and this one's width is 8.24 eV. That polarisation has no plasmon up to 20 eV.", "Up to 8 eV, the mean ε₂ of the transitions between bands has a local peak of 9.9 at 3.1 eV. For light polarised along a, the ε₂ of the transitions between bands is already over 1 at 0.3 eV, the lowest energy that is looked at, so no onset is given.", "At 633 nm, depending on the polarisation, it reflects 79% along a, 77% along b and 81% along c, a contrast of 4 points.", "The absorption of a small sphere of it in water has no strong, clear peak between 0.5 and 5 eV, but rises to 82 μm² per μm³ by 5 eV. The sphere's plasmon needs ε₁ near −3.5 and a small ε₂."]}, "run_times": {"this_property": ["r²SCAN single point with independent-particle optics (8 atoms, 512 k-points, 36 empty bands, k·p interpolation between the k-points): 27 min on 4 vCPUs (Intel Xeon Platinum 8488C)."]}}